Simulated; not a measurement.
{"formula": "BaAl4O7", "space_group": "Pmn2_1", "property": "pair of antisites", "of": {"defect": "Al and Ba on each other's sites", "charge": 0}, "method": {"name": "r²SCAN supercell, relaxed in a fixed cell", "program": "dft", "known_error": "It wasn't checked against measurement; in our tests larger cells changed it by up to 0.52 eV, and may change it by more where the two atoms aren't neighbours or leave their sites."}, "notes": ["Only the neutral defect was calculated, though in a crystal with a gap a charged one may cost less.", "An element's sites are numbered in the order in which the structure lists them.", "The remaining notes are on the crystal's structure and ground state.", "The gap in r²SCAN is typically 20 to 30% too narrow, by our tests."], "caution": "The crystal's structure or ground state is in some doubt; see the notes after the results.", "structure": {"cell": {"a": 12.823, "b": 5.151, "c": 4.902}, "sites": [["Ba", "2a", 0, 0.1774, 0], ["Al", "4b", 0.1188, 0.6794, 0.4802], ["Al", "4b", 0.2495, 0.1781, 0.4708], ["O", "2a", 0, 0.7966, 0.3668], ["O", "4b", 0.1324, 0.735, 0.8288], ["O", "4b", 0.1365, 0.3515, 0.4076], ["O", "4b", 0.2232, 0.8641, 0.3259]], "relaxed_in": "r²SCAN", "starting_structure": "a calculated one from the Alexandria database"}, "values": {"energy_to_exchange_two_nearby_atoms_eV": null}, "ground_state": {"method": "r²SCAN", "program": "dft", "energy_above_hull_meV_per_atom": 38, "magnetic_order": "none"}, "notes_on_the_results": {"notes": ["Its energy isn't settled. Of the 36 atoms over 5.0 Å away, it moves 1 by more than the 0.5 Å that is allowed. The largest such move is O's 0.50 Å, so the supercell may be too small for it, or the crystal unstable. In a supercell of 96 atoms that repeats every 10.3 Å, the calculation gave 6.50 eV for the exchange of Al1–Ba (3.81 Å). A lone swap's energy in this crystal may be very different, so nothing here counts as a value. A learned potential (PET-OMat) gave DFT its first guess. Al1–Ba (3.94 Å) doesn't count, since on relaxing one of the two atoms goes back to its own site.", "The remaining notes are on the crystal's structure and ground state.", "Another structure of this formula, one built by analogy with a form of SrAl₄O₇, in space group C2/c, lies 21 meV per atom below the crystal."]}, "run_times": {"this_property": ["The learned potential PET-OMat, relaxations of a supercell with an antisite pair (96 atoms, 7 defect positions): 3.7 min on 16 vCPUs (AMD EPYC).", "r²SCAN relaxation in a fixed cell, 8 runs (96 atoms, 6 k-points): from 29 s (6 steps) to 1.7 min (19 steps) on 16 vCPUs (AMD EPYC), summing to 6.0 min.", "r²SCAN single point, 17 runs (96 atoms): from 28 s (6 k-points, spin-polarised) to 73 s (3×3×3 k-mesh) on 16 vCPUs (AMD EPYC), summing to 11 min.", "r²SCAN single point, 2 runs (24 atoms): 17 s (24 k-points) and 36 s (108 k-points) on 4 vCPUs (AMD EPYC).", "Together these used 5.6 vCPU-hours.", "Its runs, timed or not, include those on the perfect crystal."]}}